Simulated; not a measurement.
{"series": "Co in place of Ru at the grain boundaries of RuAl (CsCl type)", "what_changes": "the boundary", "about": "These values are gathered from the members' own records, and the series may have further members that aren't given here. A pair of members is compared in the methods that have both. The methods disagree on it if two put it in opposite orders, each by more than any stated margin, and it's otherwise too close to tell if one is within that margin. Signs are counted likewise. A percentage is null where the mean size is within the margin. Agreement between methods doesn't show that they're right.", "quantities": [{"quantity": "segregation energy, in eV: the guest's lowest form at the boundary less its lowest in the bulk, so negative where it's bound", "methods_and_checks": ["r²SCAN relaxations, from a learned potential's search, with the other methods as single points on those structures, scaled to their own lattices. They're at 0 K, with one guest in a small periodic cell. A guest is kept to its named sort of site, in the bulk too, though it may prefer another. In our tests on 6 cases in conducting compounds, twice the area moved the lowest segregation energy by 0.03 eV on average (3% of the mean size, and at most 0.05 eV), and the change in the work of separation by 0.02 eV on average (2% of the mean size, and at most 0.03 eV). Harder searches on other potentials found a form over 0.05 eV lower, in the bulk or at the boundary, in 1 of 20 random cases, and on the faces in 1 of 20. The wider cells were of NiAl, RuAl and TiN, the searches were in those, ZrN and TaN, and neither had a silicide or an antisite. Too few measurements could be compared to pass or fail our segregation energies in conducting compounds. Against the only one, a loosely measured free energy in NiAl, r²SCAN bound the guest too strongly, by 438% of the measured size."], "members": [{"member": "Σ3 (112)[1-10] symmetric tilt boundary", "note": "In r²SCAN, at the boundary, the cell without the guest is magnetic, which may be an artefact.", "r²SCAN": -0.13, "PBEsol": 0.01, "RPBE": -0.01}, {"member": "Σ5 (210)[001] symmetric tilt boundary", "r²SCAN": -0.27}, {"member": "Σ5 (310)[001] symmetric tilt boundary", "r²SCAN": -0.14}, {"member": "Σ7 (321)[-111] symmetric tilt boundary", "r²SCAN": -0.46, "PBEsol": -0.36, "RPBE": -0.3}, {"member": "Σ3 (111)[1-10] symmetric tilt boundary", "r²SCAN": -0.15, "PBEsol": -0.14, "RPBE": -0.09}, {"member": "Σ9 (221)[1-10] symmetric tilt boundary", "r²SCAN": -0.18}], "agreement": {"margin": 0.05, "PBEsol against r²SCAN": {"on_each_member's_sign": {"agree": 2, "disagree": 0, "too_close_to_tell": 1}, "on_each_pair's_order": {"agree": 2, "disagree": 0, "too_close_to_tell": 1}, "mean_difference": 0.0833, "mean_absolute_difference_as_percent_of_the_mean_size": 33.8, "mean_absolute_difference_in_changes_between_members_as_percent_of_their_mean_size": 39.4}, "RPBE against r²SCAN": {"on_each_member's_sign": {"agree": 2, "disagree": 0, "too_close_to_tell": 1}, "on_each_pair's_order": {"agree": 2, "disagree": 0, "too_close_to_tell": 1}, "mean_difference": 0.113, "mean_absolute_difference_as_percent_of_the_mean_size": 45.9, "mean_absolute_difference_in_changes_between_members_as_percent_of_their_mean_size": 30.3}}}, {"quantity": "change in the ideal work of separation, in eV for each guest, when the boundary is parted into two free faces, with the guest in its lowest form on or just under either face", "methods_and_checks": ["r²SCAN relaxations, from a learned potential's search, with the other methods as single points on those structures, scaled to their own lattices. They're at 0 K, with one guest in a small periodic cell. A guest is kept to its named sort of site, in the bulk too, though it may prefer another. In our tests on 6 cases in conducting compounds, twice the area moved the lowest segregation energy by 0.03 eV on average (3% of the mean size, and at most 0.05 eV), and the change in the work of separation by 0.02 eV on average (2% of the mean size, and at most 0.03 eV). Harder searches on other potentials found a form over 0.05 eV lower, in the bulk or at the boundary, in 1 of 20 random cases, and on the faces in 1 of 20. The wider cells were of NiAl, RuAl and TiN, the searches were in those, ZrN and TaN, and neither had a silicide or an antisite. Too few measurements could be compared to pass or fail our changes to cohesion in conducting compounds. r²SCAN had the right sign for 0 of 2 guests that mechanical tests find to strengthen NiAl's boundaries, or for 2 of 2 with the guest left where the cut finds it. No other compound was checked."], "members": [{"member": "Σ3 (112)[1-10] symmetric tilt boundary", "note": "In r²SCAN, at the boundary, the cell without the guest is magnetic, which may be an artefact. In r²SCAN, on the faces, the cell without the guest is magnetic, which may be an artefact.", "r²SCAN": -0.58, "PBEsol": -0.22, "RPBE": -0.27}, {"member": "Σ5 (210)[001] symmetric tilt boundary", "r²SCAN": -0.31}, {"member": "Σ5 (310)[001] symmetric tilt boundary", "r²SCAN": -0.61}, {"member": "Σ7 (321)[-111] symmetric tilt boundary", "note": "In r²SCAN, on the faces, the cell without the guest is magnetic, which may be an artefact.", "r²SCAN": -0.17, "PBEsol": 0.19, "RPBE": 0.06}, {"member": "Σ3 (111)[1-10] symmetric tilt boundary", "r²SCAN": -0.79, "PBEsol": -0.45, "RPBE": -0.51}, {"member": "Σ9 (221)[1-10] symmetric tilt boundary", "r²SCAN": -0.75}], "agreement": {"margin": 0.05, "PBEsol against r²SCAN": {"on_each_member's_sign": {"agree": 2, "disagree": 1}, "on_each_pair's_order": {"agree": 3, "disagree": 0}, "mean_difference": 0.353, "mean_absolute_difference_as_percent_of_the_mean_size": 68.8, "mean_absolute_difference_in_changes_between_members_as_percent_of_their_mean_size": 3.2}, "RPBE against r²SCAN": {"on_each_member's_sign": {"agree": 2, "disagree": 1}, "on_each_pair's_order": {"agree": 3, "disagree": 0}, "mean_difference": 0.273, "mean_absolute_difference_as_percent_of_the_mean_size": 53.2, "mean_absolute_difference_in_changes_between_members_as_percent_of_their_mean_size": 12.9}}}]}